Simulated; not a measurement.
{"formula": "TlSbCl6", "space_group": "C2/c", "property": "Mössbauer parameters", "of": {"nucleus": "121Sb"}, "method": {"name": "r²SCAN+rVV10", "program": "dft", "known_error": "In our tests its isomer shifts missed 16 measured ones by 0.5 mm/s on average, and its quadrupole couplings missed 83 measured ones of various elements, three of them Sb's, by 10% in the median."}, "notes": ["The parameters are for atoms at rest. Velocities are for the γ ray of 37.13 keV. The coupling is eQVzz, for the ground level's tabulated quadrupole moment Q of −543 mb (Stone, IAEA, INDC(NDS)-0833, 2021).", "The isomer shift is against InSb, from the density at the nucleus by a straight line that is fitted to the measured shifts of 16 sites. In our tests that line put InSb itself at +0.47 mm/s, and not at zero. How well it ranks similar crystals hasn't been tested.", "Spin–orbit coupling is left out, which can move the gradients at and beside Tl and Sb. In our tests it moved some heavy elements' by next to nothing, and Bi's in Bi₂Se₃ by over half.", "The remaining notes are on the crystal's structure and ground state.", "Without spin–orbit coupling, the gap in r²SCAN+rVV10 of a halide of Tl or Pb is typically about 10% too narrow."], "caution": "The crystal's structure or ground state is in some doubt; see the notes after the results.", "structure": {"cell": {"a": 11.847, "b": 6.16, "c": 11.852, "beta": 101.05}, "sites": [["Tl", "4e", 0, 0.4179, 0.25], ["Sb", "4c", 0.25, 0.25, 0], ["Cl", "8f", 0.0757, 0.1033, 0.8896], ["Cl", "8f", 0.1458, 0.433, 0.5345], ["Cl", "8f", 0.2092, 0.0868, 0.1705]], "relaxed_in": "r²SCAN+rVV10", "starting_structure": "a calculated one from the Alexandria database"}, "values": {"sites": {"Sb": {"isomer_shift_mm_per_s": 4.64, "quadrupole_coupling_mm_per_s": -0.55, "Vzz_1e21_V_per_m2": 1.25, "asymmetry": 0.13, "Vzz_axis": "towards a neighbouring Cl"}}}, "ground_state": {"method": "r²SCAN+rVV10", "program": "dft", "energy_above_hull_meV_per_atom": 0, "magnetic_order": "none"}, "notes_on_the_results": {"notes": ["By Löwdin's projections, Sb's valence shell holds 1.27 s and 2.17 p electrons, of which the p orbital along the axis of Vzz holds 0.72 electrons, and the two across it 0.73 each on average. These counts move charge from anions to cations, so they compare only between sites with like neighbours, and to about 0.03 electron. In our tests an imbalance of under 0.2 electron followed the gradient poorly. In a few test crystals an s electron was worth about −19 mm/s of shift, and a p electron +1.", "The remaining notes are on the crystal's structure and ground state.", "The crystal's relaxation moved far from the starting structure."]}, "run_times": {"this_property": ["r²SCAN+rVV10 single point with electric field gradients (16 atoms, 98 k-points): 14 s on 16 vCPUs (Intel Xeon).", "r²SCAN+rVV10 single point (16 atoms, 98 k-points): 32 s on 16 vCPUs (Intel Xeon).", "Together these used 12 vCPU-minutes."]}}